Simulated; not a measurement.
{"material": "amorphous In₂O₃", "defect": "interstitial Ag", "method": "These results are calculated by density functional theory, in the hybrid HSE06 unless a key names another functional. The film is modelled by 6 periodic cells, with no surface, which were chosen from 8 for a low energy and a wide gap. First the learned potential PET-MAD-S 1.6 quenched them from the melt at about 60 K/ps, with springs to keep hot anions from pairing. r²SCAN then aged each by keeping whichever of over 100 local disturbances lowered it, and r²SCAN+rVV10 relaxed it to zero stress. Plain r²SCAN then relaxed its atoms once more. Each site is a random hollow of a cell. The film only relaxes about the defect, and isn't melted or annealed with it, so an impurity that was there during growth may be bonded otherwise. The search can move the defect by a bond or more, and to another place at each charge. Our plane-wave PAW DFT code relaxed each charge at fixed volume and spin, first in r²SCAN (500 eV) from distorted starts and from the neighbouring charges' structures, and then in HSE06 (450 eV) from the best of those, and at some sites also from the bond that two holes make in the cell with nothing added, at the k-point (¼, ¼, ¼), with Γ too for the band edges. Spin–orbit coupling and zero-point motion are left out. Charged cells have Kumagai and Oba's correction, and vertical levels that of Gake et al., both in our own code, with the film's dielectric constants from perturbation theory in r²SCAN, at Γ in one to three of its cells. A carrier that is trapped away from the defect gets a point charge of its own, even in a neutral cell. Where such a neutral has one pair and no spin, the defect's point charge is shifted by the dipole of the ions' moves. With a distant carrier the correction is rough, and can be off by more than the error stated below.", "known_error": "In our tests, mostly on vacancies, H and main-group guests in oxides and nitrides, a site's thermodynamic level in HSE06 moved by 0.05 eV in VASP at the same structures (root mean square), by 0.2 in a cell four times as large, and by 0.2 with 60% more starts, which moved a mean of six sites by 0.1. Most hardly moved, and a few by 1 eV or more. Those starts moved HSE06's vertical levels by 0.4 eV, and formation energies in both HSE06 and r²SCAN by 0.2, apart from two sites in Si₃N₄. Where we compared them, HSE06's gaps of such cells lay from about 1.5 eV under measured ones (SiO₂ and AlN) to about 1 over (Nb₂O₅), so whether a level near an edge is in a real film's gap isn't settled.", "check_against_measurements": "In HSE06, eleven vertical levels in amorphous oxides were 0.9 eV from measured absorption, photoemission and detrapping energies (root mean square), which misses our bar of 0.6, though an absorption also has the attraction that these leave out. The error in a change was 1.2 eV, against 2.1 for predicting none. HSE06's thermodynamic levels in two silicate glasses failed against redox potentials in melts: under 80% of pairs were in order, and changes were worse than predicting none. A melt compensates each charge and these cells don't, and the errors follow the defect's charge, by about 1 eV for each unit.", "definitions": "A level is the Fermi level at which two relaxed charges are equal in energy, whatever barrier lies between them. A vertical level keeps the atoms of its first charge, and has no attraction between electron and hole. Each method's edges are its own highest filled and lowest empty levels of the same cell with nothing added. They can be tail states, and they and the film's own traps can lie on the miscoordinated atoms that a fast quench leaves. U is the level at which a charge gains an electron less that at which it loses one. It is given only at sites where every carrier is on or beside the defect, and the spin on the Ag changes in both steps with no bond between anions made or broken, so its mean needn't be the difference of the mean levels. A carrier counts as spread if under about half of it lies in a sphere of 15 atoms' volume. So small a cell can't hold a shallow, hydrogen-like state. A state with no unpaired electron is spin-restricted. Some vertical levels' final states were also tried with two unpaired electrons, of parallel or opposed spins, and the lowest that is on or beside the defect counts. Each method has its own state of each charge, which is the lowest that it found before any correction, except that one with a spread carrier has to be 0.7 eV lower to count, and one with a carrier trapped elsewhere 0.5 eV. Charges that weren't tried can be lower, as the film itself can trap further carriers. A bond is any contact within 0.45 Å of the covalent radii's sum that no third atom bridges at over 80°. But two cations, or two anions, that have two N or O neighbours in common count as bonded only if they share a filled orbital near the gap. Formation energies have the Fermi level at the method's own valence edge, and exchange atoms with fcc Ag. They leave out what the glass itself gained, where undoing the defect shows a gain. If the Ag held all the change, its formal valence would be the charge. An atom's spin or share is that in its Voronoi cell. Where a state lists contacts between the film's cations, two that have an N or O neighbour in common appear only if they share a filled orbital near the gap. A real bond can be missing from that list.", "charges_tried": ["+3", "+2", "+1", "0", "−1"], "site": "4 of 6", "place_angstrom": [4.12, 3.06, 2.88], "the_host_cells_atoms_by_number_of_bonds_in_r2scan": {"In": {"5": 16, "6": 25, "7": 1}, "O": {"3": 15, "4": 48}}, "structure_before_relaxing_made_from_the_r2scan_host": {"lattice_angstrom": [[11.065, -0.025, -0.082], [-0.024, 11.405, -0.085], [-0.082, -0.088, 11.053]], "positions_angstrom": {"In1": [8.84, 1.53, 5.08], "In2": [5.05, 3.74, 8.71], "In3": [10.46, 8.5, 9.75], "In4": [7.04, 4.01, 0.15], "In5": [0.55, 2.25, 2.66], "In6": [8.77, 4.31, 2.78], "In7": [9.03, 1.55, -0.04], "In8": [5.13, 9.48, 7.34], "In9": [0.95, 8.67, 1.76], "In10": [2.78, 7.56, 5.02], "In11": [10.3, 5.1, -0.12], "In12": [3.5, 0.3, 2.47], "In13": [4.04, 6.33, 2.35], "In14": [6.45, 11.08, 4.79], "In15": [0.79, 10.84, 4.86], "In16": [10.57, 0.5, 8.07], "In17": [8.68, 9.42, 6.64], "In18": [0.68, 5.56, 2.95], "In19": [6.05, 3.69, 5.42], "In20": [9.14, 5.66, 5.47], "In21": [1.12, 0.3, 11.08], "In22": [3.44, 1.23, 5.98], "In23": [7.94, 6.73, 8.48], "In24": [7.13, 9.77, 10.16], "In25": [9.36, 10.49, 2.14], "In26": [3.61, 3.4, 1.03], "In27": [8.83, 3.24, 8.22], "In28": [1.51, 9.59, 7.67], "In29": [0.26, 3.2, 5.63], "In30": [6.09, 9.17, 1.9], "In31": [4.16, 6.69, 7.74], "In32": [2.34, 1.89, 8.66], "In33": [6.37, 7.32, 4.93], "In34": [6.74, 1.19, 2.37], "In35": [3.03, 4.42, 5.59], "In36": [4.85, 0.81, 10.42], "In37": [8.91, 7.4, 1.44], "In38": [6.61, 1.07, 7.85], "In39": [2.28, 6.29, -0.33], "In40": [5.52, 6.6, 10.56], "In41": [0.46, 5.95, 7.73], "In42": [3.27, 9.35, 10.58], "O43": [2.46, 5.11, 1.43], "O44": [6.79, 9.26, 5.71], "O45": [5.92, 10.83, 8.83], "O46": [1.77, 0.32, 7.19], "O47": [2.2, 1.81, 1.49], "O48": [1.46, 8.16, 10.7], "O49": [3.85, 5.66, 9.51], "O50": [8.24, 0.14, 3.56], "O51": [5.25, 4.88, 1.05], "O52": [11.07, 9.81, 3.15], "O53": [3.38, 8.84, 8.47], "O54": [11.06, 6.64, 1.18], "O55": [1.44, 3.82, 3.94], "O56": [8.21, 5.45, 1.16], "O57": [10.47, 10.43, 6.42], "O58": [7.01, 3.02, 7.22], "O59": [8.24, 7.32, 6.39], "O60": [6.63, 5.13, 9.47], "O61": [3.58, 2.87, 10.08], "O62": [9.71, 6.15, 3.46], "O63": [7.8, 11.31, 0.62], "O64": [2.48, 11.9, 4.15], "O65": [3.86, 5.81, 4.33], "O66": [0.76, 5.15, 9.63], "O67": [1.99, 7.34, 3.07], "O68": [10.56, 0.79, 1.21], "O69": [7.02, 8.07, 0.27], "O70": [0.31, 10.41, 9.38], "O71": [11.19, 5.28, 5.73], "O72": [10.65, 3.9, 1.74], "O73": [10.04, 2.18, 6.87], "O74": [2.97, 0.06, 9.98], "O75": [0.15, 7.96, 7.95], "O76": [4.93, 11.21, 6.18], "O77": [8.68, 1.02, 8.98], "O78": [7.92, 2.69, 1.58], "O79": [5.33, 7.76, 3.17], "O80": [5.12, 10.16, 11.28], "O81": [4.01, 7.57, 0.57], "O82": [4.88, 1.68, 1.44], "O83": [0.49, 1.75, 9.63], "O84": [9.27, 5.19, 7.66], "O85": [5.41, 10.93, 2.96], "O86": [4.22, 2.85, 4.88], "O87": [8.98, 3.46, 10.27], "O88": [7.91, 0.17, 6.43], "O89": [4.85, 4.81, 6.9], "O90": [4.44, 1.85, 7.85], "O91": [9.27, 6.75, 10.09], "O92": [8.03, 8.84, 2.69], "O93": [10.06, 9.13, 0.68], "O94": [2.37, 6.24, 6.73], "O95": [9.25, 3.55, 4.64], "O96": [10.9, 1.33, 4.36], "O97": [4.63, 7.86, 6.05], "O98": [5.95, 7.7, 8.6], "O99": [6.3, 2.27, 9.95], "O100": [6.77, 1.96, 4.41], "O101": [7.1, 5.35, 4.65], "O102": [8.53, 9.07, 8.74], "O103": [2.01, 3.03, 6.82], "O104": [2.29, 10.34, 1.26], "O105": [1.96, 9.29, 5.66], "Ag106": [4.12, 3.06, 2.88]}}, "gap_in_hse06_ev": 2.11, "gap_in_r2scan_ev": 1.12, "levels": [{"charges": "+3/+2", "above_valence_edge_in_hse06_ev": 2.09, "below_conduction_edge_in_hse06_ev": 0.03, "above_valence_edge_in_r2scan_ev": 0.96}, {"charges": "+2/+1", "above_valence_edge_in_hse06_ev": 0.59, "below_conduction_edge_in_hse06_ev": 1.53, "above_valence_edge_in_r2scan_ev": 0.09}, {"charges": "+1/0", "above_valence_edge_in_hse06_ev": null, "below_conduction_edge_in_hse06_ev": null, "notes_on_hse06": ["Here there is no value, as a carrier is spread over the cell at charge 0."]}, {"charges": "0/−1", "above_valence_edge_in_hse06_ev": null, "below_conduction_edge_in_hse06_ev": null, "notes_on_hse06": ["Here there is no value, as a carrier is spread over the cell at charge 0 and −1."]}, {"charges": "+3/+1", "above_valence_edge_in_hse06_ev": 1.34, "below_conduction_edge_in_hse06_ev": 0.78, "above_valence_edge_in_r2scan_ev": 0.52}], "vertical_levels": [{"from_charge": "+2", "to_charge": "+3", "above_valence_edge_in_hse06_ev": -0.5, "below_conduction_edge_in_hse06_ev": 2.61, "notes_on_hse06": ["Here it lies within the valence band."]}, {"from_charge": "+2", "to_charge": "+1", "above_valence_edge_in_hse06_ev": 2.12, "below_conduction_edge_in_hse06_ev": -0.01, "notes_on_hse06": ["Here it lies within the conduction band."]}], "states_in_hse06": [{"charge": "+3", "unpaired_electrons": 0, "carriers": "on or beside the defect", "lowest_of_the_charges_tried_at_fermi_levels": "below 1.34 eV", "formation_energy_in_r2scan_ev": -1.55, "correction_included_in_hse06_ev": 1.65, "bonds_of_the_added_Ag": "O at 2.20, O at 2.35, O at 2.37, O at 2.48, In at 2.98 Å", "new_bonds_between_anions": ["O86–O100 at 1.45 Å"], "other_minima": [{"uncorrected_energy_over_this_in_hse06_ev": 1.43, "unpaired_electrons": 0}, {"uncorrected_energy_over_this_in_hse06_ev": 1.51, "unpaired_electrons": 2, "carriers": "some trapped elsewhere in the film"}, {"uncorrected_energy_over_this_in_hse06_ev": 1.53, "unpaired_electrons": 0}, {"uncorrected_energy_over_this_in_hse06_ev": 1.78, "unpaired_electrons": 2, "carriers": "some trapped elsewhere in the film"}], "unpaired_electrons_tried_in_either_method": [0, 2], "starts": {"HSE06": 6, "r²SCAN": 23}, "largest_force_ev_per_angstrom": 0.027, "relaxed_positions_of_atoms_that_moved_over_0.15_angstrom": {"In1": [9.01, 1.33, 5.26], "In2": [5.28, 3.47, 8.68], "In7": [8.77, 1.65, 0.01], "In8": [5.17, 9.32, 7.63], "In9": [0.79, 8.68, 1.9], "In13": [3.86, 6.48, 2.17], "In14": [6.68, 10.52, 4.76], "In16": [10.5, 0.37, 8.26], "In17": [9.03, 9.25, 6.55], "In18": [0.75, 5.51, 2.82], "In19": [6.75, 3.92, 5.85], "In22": [3.71, 0.85, 5.97], "In24": [7.74, 9.99, 10.17], "In25": [9.21, 10.62, 2.12], "In26": [3.48, 3.4, 0.87], "In27": [9.08, 3.5, 8.07], "In28": [1.68, 9.63, 7.68], "In29": [0.52, 2.97, 5.85], "In30": [6.01, 9.35, 1.75], "In31": [4.21, 6.38, 7.48], "In32": [2.5, 1.72, 8.62], "In33": [6.05, 7.28, 4.65], "In34": [6.58, 1.29, 2.5], "In35": [3.28, 4.18, 5.32], "In36": [4.92, 0.73, 10.55], "In37": [8.65, 7.54, 1.15], "In38": [6.72, 0.73, 7.89], "In39": [2.23, 6.37, -0.53], "In40": [5.4, 6.72, 10.32], "In41": [0.62, 6.04, 7.67], "In42": [3.03, 9.44, 10.68], "O43": [2.35, 5.16, 1.29], "O44": [7.25, 8.71, 5.57], "O45": [6.0, 10.67, 9.13], "O46": [2.07, 0.19, 7.15], "O48": [1.31, 8.14, 10.98], "O49": [3.73, 5.74, 9.32], "O50": [8.11, 0.34, 3.68], "O51": [5.09, 4.91, 1.03], "O52": [10.84, 9.84, 3.18], "O53": [3.43, 8.9, 8.65], "O54": [10.71, 6.81, 1.39], "O57": [10.64, 10.5, 6.45], "O58": [7.22, 2.66, 7.45], "O59": [9.6, 7.26, 6.84], "O60": [6.46, 5.08, 9.55], "O61": [3.67, 2.88, 9.95], "O62": [10.06, 5.68, 3.82], "O63": [7.57, 11.41, 0.82], "O64": [2.6, 11.7, 4.16], "O65": [4.06, 5.75, 4.17], "O66": [0.62, 5.22, 9.64], "O68": [10.4, 0.9, 1.21], "O69": [6.86, 8.26, 0.06], "O71": [10.6, 4.53, 6.74], "O73": [10.07, 1.98, 6.98], "O75": [0.83, 7.87, 8.35], "O76": [5.25, 10.86, 6.26], "O77": [8.65, 0.43, 9.29], "O78": [7.82, 2.77, 1.68], "O79": [5.09, 7.97, 3.0], "O80": [4.59, 10.4, 11.73], "O81": [3.93, 7.6, 0.38], "O83": [0.59, 1.73, 9.51], "O84": [8.0, 5.12, 7.22], "O85": [5.47, 11.0, 3.16], "O86": [4.42, 2.41, 4.58], "O88": [7.99, -0.12, 6.41], "O89": [4.94, 4.52, 6.78], "O90": [4.66, 1.6, 7.83], "O92": [7.9, 8.94, 2.58], "O93": [9.59, 9.36, 0.37], "O94": [2.34, 5.96, 6.41], "O95": [8.55, 3.3, 4.75], "O98": [5.97, 7.48, 8.34], "O99": [6.42, 2.17, 10.17], "O100": [5.85, 2.52, 4.41], "O101": [7.2, 5.61, 4.57], "O102": [8.64, 8.95, 8.61], "O103": [2.39, 2.81, 6.65], "O104": [1.96, 10.42, 1.32], "O105": [1.8, 9.11, 5.65], "Ag106": [5.85, 4.45, 3.04]}}, {"charge": "+2", "unpaired_electrons": 1, "carriers": "on or beside the defect", "formation_energy_in_r2scan_ev": -0.6, "correction_included_in_hse06_ev": 0.85, "bonds_of_the_added_Ag": "O at 2.06, O at 2.13, O at 2.16, O at 2.37 Å", "atoms_with_most_spin": [{"atom": "Ag106", "spin": 0.39}, {"atom": "O65", "spin": 0.26, "from_the_added_atom_angstrom": 2.2, "bonds": "In at 2.09, In at 2.12, Ag at 2.16 Å"}, {"atom": "O86", "spin": 0.14, "from_the_added_atom_angstrom": 2.1, "bonds": "Ag at 2.06, In at 2.14, In at 2.15, In at 2.19 Å"}, {"atom": "O51", "spin": 0.11, "from_the_added_atom_angstrom": 2.1, "bonds": "Ag at 2.13, In at 2.19, In at 2.24, In at 2.29 Å"}], "other_minima": [{"uncorrected_energy_over_this_in_hse06_ev": 0.15, "unpaired_electrons": 1, "carriers": "some spread over the cell"}], "unpaired_electrons_tried_in_either_method": [1], "starts": {"HSE06": 3, "r²SCAN": 22}, "largest_force_ev_per_angstrom": 0.006, "relaxed_positions_of_atoms_that_moved_over_0.15_angstrom": {"In7": [9.04, 1.63, 0.12], "In10": [2.8, 7.68, 4.94], "In12": [3.53, 0.16, 2.38], "In19": [6.18, 3.73, 5.6], "In23": [8.03, 6.86, 8.35], "In24": [7.7, 10.11, 10.06], "In26": [3.32, 3.35, 0.83], "In31": [4.2, 6.65, 7.54], "In33": [6.48, 7.38, 4.79], "In36": [4.95, 0.69, 10.59], "In37": [8.79, 7.49, 1.16], "In38": [6.38, 1.03, 7.84], "In40": [5.56, 6.9, 10.29], "O45": [5.97, 10.78, 9.0], "O49": [3.88, 5.83, 9.37], "O51": [5.11, 4.62, 1.27], "O54": [10.92, 6.73, 1.23], "O58": [7.0, 2.98, 7.39], "O59": [8.38, 7.38, 6.24], "O60": [6.53, 5.17, 9.59], "O61": [3.31, 3.2, 9.89], "O62": [9.84, 6.02, 3.55], "O63": [7.7, 11.39, 0.79], "O65": [4.09, 5.39, 4.05], "O69": [6.99, 8.41, 0.04], "O71": [11.2, 5.1, 5.88], "O73": [9.98, 2.14, 7.0], "O74": [3.0, 0.19, 10.06], "O75": [0.34, 7.94, 7.96], "O77": [8.73, 0.52, 9.37], "O80": [4.72, 10.33, 11.66], "O82": [4.83, 1.75, 1.58], "O93": [9.93, 9.27, 0.52], "O94": [2.42, 6.25, 6.49], "O97": [4.64, 7.85, 5.89], "O98": [6.03, 7.62, 8.32], "O99": [6.15, 2.29, 10.04], "O102": [8.67, 8.99, 8.59], "O104": [2.09, 10.32, 1.25], "Ag106": [4.79, 3.58, 3.11]}}, {"charge": "+1", "unpaired_electrons": 0, "carriers": "on or beside the defect", "lowest_of_the_charges_tried_at_fermi_levels": "above 1.34 eV", "formation_energy_in_r2scan_ev": -0.51, "correction_included_in_hse06_ev": 0.38, "bonds_of_the_added_Ag": "O at 2.11, O at 2.12, In at 2.89, In at 2.91 Å", "other_minima": [{"uncorrected_energy_over_this_in_hse06_ev": 0.16, "unpaired_electrons": 0}], "unpaired_electrons_tried_in_either_method": [0, 2], "starts": {"HSE06": 3, "r²SCAN": 17}, "largest_force_ev_per_angstrom": 0.012, "relaxed_positions_of_atoms_that_moved_over_0.15_angstrom": {"In4": [7.15, 3.94, 0.04], "In6": [8.95, 4.17, 2.69], "In10": [2.65, 7.56, 5.14], "In13": [3.78, 6.59, 2.42], "In19": [6.03, 3.59, 5.54], "In33": [6.34, 7.44, 5.04], "In38": [6.73, 1.1, 8.0], "O51": [5.36, 4.77, 0.97], "O65": [3.69, 5.88, 4.34], "O76": [4.71, 11.12, 6.04], "O101": [6.95, 5.4, 4.84], "Ag106": [6.19, 5.07, 2.89]}}, {"charge": "0", "unpaired_electrons": 1, "carriers": "some spread over the cell", "bonds_of_the_added_Ag": "O at 2.13, O at 2.13, In at 2.89, In at 2.91 Å", "atoms_with_most_spin": [{"atom": "Ag106", "spin": 0.03}], "other_minima": [{"uncorrected_energy_over_this_in_hse06_ev": 0.12, "unpaired_electrons": 1}], "unpaired_electrons_tried_in_either_method": [1], "starts": {"HSE06": 3, "r²SCAN": 15}, "largest_force_ev_per_angstrom": 0.011, "relaxed_positions_of_atoms_that_moved_over_0.15_angstrom": {"In4": [7.15, 3.95, 0.04], "In6": [8.95, 4.17, 2.69], "In10": [2.66, 7.56, 5.14], "In13": [3.78, 6.59, 2.41], "In19": [6.03, 3.6, 5.54], "In33": [6.34, 7.44, 5.04], "In38": [6.73, 1.1, 8.0], "O51": [5.36, 4.78, 0.95], "O65": [3.69, 5.87, 4.33], "O76": [4.7, 11.11, 6.04], "O101": [6.96, 5.41, 4.85], "Ag106": [6.2, 5.08, 2.88]}}, {"charge": "−1", "unpaired_electrons": 0, "carriers": "some spread over the cell", "bonds_of_the_added_Ag": "O at 2.15, O at 2.15, In at 2.89, In at 2.91 Å", "other_minima": [{"uncorrected_energy_over_this_in_hse06_ev": 0.06, "unpaired_electrons": 0}], "unpaired_electrons_tried_in_either_method": [0], "starts": {"HSE06": 3, "r²SCAN": 18}, "largest_force_ev_per_angstrom": 0.003, "relaxed_positions_of_atoms_that_moved_over_0.15_angstrom": {"In4": [7.15, 3.95, 0.04], "In6": [8.95, 4.17, 2.69], "In10": [2.66, 7.56, 5.13], "In13": [3.78, 6.59, 2.41], "In33": [6.35, 7.44, 5.03], "In38": [6.73, 1.11, 8.01], "O51": [5.35, 4.79, 0.94], "O65": [3.7, 5.87, 4.33], "O76": [4.69, 11.11, 6.03], "O101": [6.97, 5.41, 4.86], "Ag106": [6.19, 5.07, 2.89]}}]}